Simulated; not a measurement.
{"formula": "NaBiWTeO8", "space_group": "I-4", "property": "refractive index and optical absorption", "method": {"name": "r²SCAN with spin–orbit coupling, by independent particles, with the shift that would give HSE06's gap without the coupling, and without excitons, local fields or phonons", "program": "dft", "known_error": "In our tests it missed 15 measured gaps of compounds of Tl, Pb or Bi by 0.4 eV on average, mostly too low, and eight refractive indices were 4% too high."}, "notes": ["Each transition is smeared by 0.1 eV, which limits how well an onset is placed.", "The onsets share the error of HSE06's gap. In our tests on 35 oxides of early transition metals to which it gave over 4 eV, HSE06's gap was always wider than the measured one, mostly an edge of absorption, by 1.0 eV on average.", "The remaining notes are on the crystal's structure and ground state.", "With spin–orbit coupling a gap in r²SCAN is usually too narrow, so it needn't be nearer the real one than the gap without."], "structure": {"cell": {"a": 5.3, "c": 11.414}, "sites": [["Na", "2a", 0, 0, 0], ["Bi", "2c", 0, 0.5, 0.25], ["W", "2b", 0, 0, 0.5], ["Te", "2d", 0, 0.5, 0.75], ["O", "8g", 0.1501, 0.238, 0.413], ["O", "8g", 0.1637, 0.742, 0.8355]], "relaxed_in": "r²SCAN", "starting_structure": "a calculated one from the Open Quantum Materials Database"}, "values": {"refractive_index_at_long_wavelengths": 2.12, "electronic_permittivity": 4.51, "refractive_index_at_589_nm": 2.2, "refractive_index_at_589_nm_by_polarisation": {"across c": 2.2, "along c": 2.18}, "birefringence_at_long_wavelengths": 0.025, "birefringence_at_589_nm": 0.026, "abbe_number": 21, "onset_of_direct_absorption_at_1_per_μm_eV": 4.14, "onset_above_band_gap_eV": 0.08, "onset_of_direct_absorption_at_10_per_μm_eV": 4.15, "direct_absorption_at_589_nm_per_μm": 0, "efficiency_of_an_ideal_solar_cell_0.5_μm_thick_by_direct_absorption_percent": 0.0}, "ground_state": {"method": "r²SCAN", "program": "dft", "energy_above_hull_meV_per_atom": 36, "magnetic_order": "none"}, "notes_on_the_results": {"notes": ["Every transition is moved up by 0.95 eV, which without the coupling would make the least direct gap 4.37 eV, as in HSE06. The coupling narrows r²SCAN's least direct gap by 0.23 eV, to 3.19 eV, which the shift makes 4.14 eV. It narrows r²SCAN's band gap by 0.31 eV, and the same change turns the 4.37 eV in HSE06 into 4.06 eV.", "Up to 11 eV, the mean ε₂, smoothed by 0.1 eV, has peaks of 4.2 at 5.1 eV, 4.6 at 6.5 eV and 5.4 at 9.3 eV.", "Without the coupling, by the same functional and shift, absorption would reach 1 per μm at 4.37 eV, which is at its band gap of 4.37 eV; the index at 589 nm would be 2.16; the Abbe number would be 23.8; a film's efficiency would be 0.0%.", "HSE06's own gap with the coupling is 3.95 eV, where this spectrum takes 4.06.", "The remaining notes are on the crystal's structure and ground state.", "Without spin–orbit coupling, a wide gap in r²SCAN of an oxide of Bi is typically within about 10% of the measured edge of absorption."]}, "run_times": {"this_property": ["r²SCAN single point (12 atoms, 75 k-points): 10 s on 4 vCPUs (Intel Xeon).", "HSE06 single point with band energies (12 atoms, 32 k-points, bands at 3 k-points): 21 s on 16 vCPUs (Intel Xeon).", "r²SCAN+SOC single point with band energies (12 atoms, 75 k-points, with a search for the band edges over many further k-points): 16 s on 16 vCPUs (Intel Xeon).", "r²SCAN+SOC single point with independent-particle optics (12 atoms, 5×5×5 k-mesh, 20×20×20 k-mesh for the optics, 184 bands): 22 min on 16 vCPUs (Intel Xeon).", "r²SCAN single point with independent-particle optics (12 atoms, 5×5×5 k-mesh, 20×20×20 k-mesh for the optics, 92 bands): 3.0 min on 16 vCPUs (Intel Xeon).", "r²SCAN single point with independent-particle optics (12 atoms, 128 k-points, 92 bands, k·p interpolation between the k-points): 54 s on 4 vCPUs (Intel Xeon).", "Together these used 6.9 vCPU-hours."]}}